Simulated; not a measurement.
{"formula": "BiSn2Te3", "space_group": "Immm", "property": "orbital make-up of the electronic states", "method": {"name": "r²SCAN+rVV10, with Löwdin's projections of the states", "program": "our DFT code", "known_error": "In our tests on 61 crystals, our DFT code and VASP agreed within 0.05 eV on a centre and 1 point on a share nine times in ten, but another choice of orbitals often changes a share by 10 to 60% of itself, and typically moves a centre by 0.1 eV, or by 0.3 for an early metal's d and 0.7 for a metal's p."}, "notes": ["Our DFT code projects the states on free atoms' orbitals, made orthogonal by Löwdin's method, and our own script averages over energy, so counts and shares are approximate.", "A shell's centre is the mean energy of the middle 80% of its filled states, over all its element's atoms, and its marks are the means around their 10% and 90% points. Its count includes its share of the bonds, so a formally empty shell has one too.", "Energies are from the Fermi level, and states are counted down to −17 eV. A shell may have gaps between its marks, so its centre is a mean and needn't be a level. Weight in a distant band can pull a mark far out, and the centre too.", "Densities of states are of both spins, and are converged to about 5%, except beside narrow peaks and in dips. Those at the Fermi level are averaged over about 0.1 eV, so beside a steep edge they take in its tail.", "The rest of the states lies in shells that aren't named, such as most elements' outer s, or in no orbital, as between the atoms.", "These states are calculated without spin–orbit coupling, which would split Bi 6p, Sn 5p and Te 5p."], "structure": {"cell": {"a": 4.694, "b": 6.374, "c": 12.84}, "sites": [["Bi", "2a", 0, 0, 0], ["Sn", "4i", 0, 0, 0.3335], ["Te", "2d", 0.5, 0, 0.5], ["Te", "4j", 0.5, 0, 0.1675]], "relaxed_in": "r²SCAN+rVV10", "starting_structure": "a calculated one from the Alexandria database"}, "values": {"filled_shells": {"Bi 6s": {"electrons_per_atom": 2.0, "centre_eV": -11.44, "lower_mark_eV": -13.5, "upper_mark_eV": -6.2}, "Bi 6p": {"electrons_per_atom": 2.8, "centre_eV": -3.58, "lower_mark_eV": null, "upper_mark_eV": -0.4}, "Sn 5s": {"electrons_per_atom": 1.9, "centre_eV": -6.79, "lower_mark_eV": -9.7, "upper_mark_eV": -1.7}, "Sn 5p": {"electrons_per_atom": 2.0, "centre_eV": null, "lower_mark_eV": null, "upper_mark_eV": -1.1}, "Te 5s": {"electrons_per_atom": 1.8, "centre_eV": -11.88, "lower_mark_eV": -13.2, "upper_mark_eV": -7.7}, "Te 5p": {"electrons_per_atom": 4.3, "centre_eV": -3.46, "lower_mark_eV": -6.7, "upper_mark_eV": -1.6}}, "states_at_the_fermi_level_per_eV_per_atom": 0.39, "mean_states_per_eV_per_atom_in_ranges_from_the_fermi_level": {"−1.5 to 0 eV": 0.3, "−0.3 to 0 eV": 0.42, "0 to 0.3 eV": 0.44, "0 to 1.5 eV": 0.58}, "shares_at_the_fermi_level_percent": {"Bi 6p": 41, "Sn 5p": 33, "Te 5p": 14, "Te 5s": 7, "Sn 5s": 2, "the rest": 3}, "states_at_the_fermi_level_per_eV_per_atom_of_its_element": {"Bi 6s": 0.006, "Bi 6p": 0.97, "Sn 5s": 0.019, "Sn 5p": 0.39, "Te 5s": 0.052, "Te 5p": 0.11}}, "ground_state": {"method": "r²SCAN+rVV10", "program": "our DFT code", "energy_above_hull_meV_per_atom": 77, "magnetic_order": "none"}, "notes_on_the_results": {"notes": ["Part of Sn 5p lies far down, among the s bands, which pull its lower mark down to −10.9 eV, and can pull its centre too, which comes out at −4.14 eV, so neither is given as a value.", "Part of Bi 6p lies far down, among the s bands, which pull its lower mark down to −8.7 eV, so that isn't given as a value.", "Within 1.5 eV of the Fermi level the density of states, per eV and atom and averaged over about 0.1 eV, is highest (0.73) at +0.55 eV. Within 1.5 eV of the Fermi level it is lowest (0.047) at −0.65 eV.", "The remaining notes are on the crystal's structure and ground state.", "Spin–orbit coupling takes the ground state's density of states at the Fermi level from 0.39 to 0.24 per eV per atom."]}, "run_times": {"this_property": ["Our DFT code, r²SCAN+rVV10 single point with density of states (6 atoms, 8×8×8 k-mesh, 15×15×15 k-mesh for the density of states): 28 s on 16 vCPUs (AMD EPYC)."]}}